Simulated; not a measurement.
{"formula": "Rb4Ce3ThS8", "space_group": "R-3m", "property": "magnetic ground state among collinear orders", "method": {"name": "r²SCAN+rVV10", "program": "dft", "known_error": "On compounds of Ce, Yb and the actinides in our tests, it told rightly whether a magnet has a net moment or is an antiferromagnet in 29 of 41, and gave moments to 30 of 43 that have no magnetic order. Its competing phases and elements may have used any of our builds. Put on one zero, their energies agreed within 0.13 meV per atom in nine of ten, but about one magnetic run in fifty ended in another state."}, "notes": ["The moments are spins alone, and a site's is that within a sphere whose radius is about 0.4 of its atom's shortest bond.", "The values with spin–orbit coupling rest on a further run, with no atom moved and the spins started along c. All the others leave it out. A small change in Ce's spin doesn't show that the coupling matters little.", "r²SCAN leaves the 4f electron of trivalent Ce at the Fermi level, which can make an insulator a metal. A partly filled 4f shell has several states in r²SCAN, and a calculation can end in one that is up to 0.1 eV per atom above the lowest.", "r²SCAN+rVV10 can give a metal moments that are too large, or that the real one lacks, and can choose the wrong order.", "The moment on Ce is the spin alone, without the orbital moment, which opposes the spin and is usually larger."], "caution": "Some of these results are doubtful; see the notes after them.", "values": {"magnetic_order": "antiferromagnetic", "kind_of_order_is_decided_in_this_method": false, "net_moment_μB_per_formula_unit": 0.0, "site_moments_μB": {"Ce": [1.04, -1.04]}, "with_spin_orbit": {"sizes_of_spin_moments_μB": {"Ce": 1.03}}, "without_it_on_the_same_k_points": {"sizes_of_spin_moments_μB": {"Ce": 1.05}}, "list_of_orders": [{"order": "parallel spins", "energy_meV_per_magnetic_atom": 0}, {"order": "spins opposed in none of the Ce–Ce pairs at 4.22 Å and all at 7.99 Å", "energy_meV_per_magnetic_atom": 0.2}, {"order": "the ground state's order (spins opposed in 1/3 of the Ce–Ce pairs at 4.22 Å and 1/6 at 7.99 Å)", "energy_meV_per_magnetic_atom": 3.6}, {"order": "spins opposed in 1/3 of the Ce–Ce pairs at 4.22 Å and 1/3 at 7.99 Å", "energy_meV_per_magnetic_atom": 28}]}, "structure": {"cell": {"a": 8.438, "c": 22.826}, "sites": [["Rb", "3a", 0, 0, 0], ["Rb", "9e", 0.5, 0, 0], ["Ce", "9d", 0.5, 0, 0.5], ["Th", "3b", 0, 0, 0.5], ["S", "6c", 0, 0, 0.2337], ["S", "18h", 0.1626, 0.8374, 0.567]], "relaxed_in": "r²SCAN+rVV10", "starting_structure": "a calculated one from the Alexandria database"}, "ground_state": {"method": "r²SCAN+rVV10", "program": "dft", "energy_above_hull_meV_per_atom": 17}, "notes_on_the_results": {"notes": ["By their coarse meshes of k-points, the list's energies can be several meV off.", "The magnetic order is undecided, since the states that were compared may fill their orbitals differently. The values are for the one that ends lowest. Spins are opposed in 1/3 of the Ce–Ce pairs at 4.22 Å.", "This is the lowest state found from seven collinear starts. The list's distances and energies, per Ce, are from rougher runs with fewer k-points, on the structure relaxed from parallel spins. With the full k-points, and relaxed only where that promised a gain, this state lies 95 meV per Ce below parallel spins. Relaxing this order promised next to no gain, so its structure is the one to which the parallel start relaxed. The list leaves out further states, from +33 up.", "In our runs on such 4f spins, the parallel order and the best opposed one mostly lie within a few meV, so a difference this large probably comes from another filling of the 4f orbitals. So the order is in doubt.", "The ground state's Fermi level lies about 0.3 eV above a gap of about 0.5 eV, with 4 electrons between them for every 64 atoms."]}}